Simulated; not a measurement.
{"film": "amorphous In–Ga oxide (In:Ga = 1:5)", "defect": "an oxygen vacancy", "method": "Plane-wave PAW DFT in VASP 6.6.1, with the potentials In_d, Ga_d_GW, Zn, O and H, at 450 eV, in a periodic amorphous cell of about 72 metal atoms, made self-consistent at the one k-point (¼, ¼, ¼). Each run begins with a rough one in PBEsol, which in a charged cell gives a BRMIX warning, as it starts from neutral atoms. Every run is a single point at a structure that r²SCAN relaxed in our DFT code, in a cell that a learned potential had quenched. A defect's structure is a minimum from a search about one site. It needn't be the lowest there, nor its charge the stable one. The cell has one defect for about 100 O, and a uniform background cancels any charge. Its O are matched to the perfect film's by the least movement, which also names any vacant site, and a distance from the defect is from the nearest of that site and its H. The O K edge is the absorption of X-rays by one O's 1s electron, in the dipole approximation, as the mean of three polarisations. The cell is made self-consistent, without spin, with a whole 1s electron or half of one taken from that O and from the cell, in the meta-GGA r²SCAN or LAK. With that density held, the empty levels are found at four special k-points. A line's energy is its level, plus the cost in total energy of the whole hole in the same functional, plus one constant for each method, which puts crystalline ZnO's highest peak at 537.6 eV, the median of seven published spectra, which span 1.1 eV. Lines are Gaussians, 1 eV wide at half height, and there are no vibrations or excitations of a second electron. Everything is for 528 to 548 eV. The edge is where the cross-section first reaches 0.25 Mb, the mean energy is weighted by it, and a peak is a maximum that stands out by 3% of the highest. An initial-state shift is the depth of r²SCAN's 1s level with no hole, less the mean in the perfect cell. For that, the levels of the half of the atoms that lie furthest from the defect are aligned with the perfect cell's. The O is the hydroxyl's, or at a vacancy the one within 4 Å whose level the vacancy changes most, up or down. It's compared with the O at the same site of the perfect film. A film's spectrum would be the mean over all its O. In, Ga and Zn count as bonded to O within 2.65, 2.35 and 2.5 Å, and to H within 2.45, 2.2 and 2.25, and H to O within 1.3.", "film's_making": "The film is modelled by 8 cubic, periodic and stoichiometric cells of 180 atoms, with no surface and no hydrogen of their own. A learned potential cooled each from a melt, at 10 K/ps from 1,900 to 700 K, at no pressure. r²SCAN relaxed the cells to zero pressure, though a cube keeps a shear stress of about 1 GPa, and aged them: it put a vacancy (neutral, and +2) or a proton at each O, or a hydride beside each metal atom, relaxed, undid that and relaxed again, and kept any form that was over 0.04 eV lower with no O–O or metal–metal bond. A wider search can still find lower ones. A sputtered or ALD film isn't made so, and its structure may differ.", "known_errors": "At three sites in r²SCAN with a whole hole, a 3×3×3 mesh in place of the four k-points changed the cross-section by 1% on average, and moved the edge and peaks by at most 0.1 eV, though a faint peak can come or go. No larger cell was tried, and no second code has repeated a spectrum.", "lab_check": "Six measured peaks of crystalline β-Ga₂O₃, In₂O₃ and Mg(OH)₂ were compared with our nearest ones. On the scale that we had fixed beforehand, from the highest peaks of ZnO and MgO, r²SCAN's with a whole hole were 1.0 eV off on average, or 30% of the peaks' spacing, which misses our bar of 15%. That matched different peaks of MgO, so after seeing the spectra we set the scale here on ZnO alone. On it the miss is 0.5 eV (15%) with a whole hole in either functional, which is no fresh test. Half a hole does as well on the oxides, but gives no separate first peak in the hydroxide. The heights weren't checked, and we found no measured spectrum of a film like these or of a defect.", "series": "O K edges: oxygen vacancies in amorphous In–Ga oxide (In:Ga = 1:5)", "cell": {"name": "cell 2, site 177", "atoms_with_no_defect": "In12 Ga60 O108", "side_Å": 12.98, "film's_density_g/cm³": 5.5}, "charge": "0", "metals_about_the_vacant_site_in_the_perfect_film": "InGa2", "atoms_within_4_Å_of_the_defect_or_described_below,_by_their_numbers_in_this_cell,_xyz_in_Å": "the vacant site: 0.00 0.00 0.00; In 4: 0.42 1.07 1.00; Ga 65: -1.76 0.01 -0.05; Ga 27: 1.98 -1.45 0.41; O 130: 2.68 -0.11 -0.75; O 142: -1.90 1.77 1.00; O 171: 2.21 -0.01 1.76; O 116: -2.00 -1.02 1.80; O 99: 0.75 -2.38 1.54; O 121: 1.59 2.69 0.12; O 136: -2.58 -1.64 -0.66; O 80: 1.64 -2.53 -1.13; O 103: -0.28 1.08 3.06; O 114: -2.82 1.13 -1.19; O 89: 0.32 2.03 -2.61; Ga 49: -0.78 -2.17 2.50; Ga 39: 1.74 2.78 -1.73; Ga 46: -1.87 2.01 2.81; Ga 59: 0.56 0.71 -3.83", "O": "atom 130", "is": "the most changed O within 4 Å", "neighbours_(and_how_many_O_each_metal_has)": "Ga at 1.91 Å (5 O), In at 2.12 Å (6 O), In at 2.13 Å (5 O)", "from_the_defect_Å": 2.78, "in_the_perfect_film": "Ga at 1.93 Å (4 O), Ga at 2.17 Å (6 O), In at 2.21 Å (6 O), In at 2.22 Å (5 O)", "moved_from_there_Å": 0.37, "initial-state_shift_in_r²SCAN_eV": -0.19, "of_which_the_change_from_the_perfect_film_eV": -0.56, "absorption_in_the_perfect_film": {"cross-section_in_Mb_at_every_0.5_eV_from_528_eV": {"r²SCAN, whole hole": "0.00 0.00 0.00 0.00 0.00 0.00 0.01 0.04 0.15 0.48 0.93 1.16 1.11 0.95 0.91 0.84 0.70 0.62 0.55 0.55 0.67 0.81 0.86 0.84 0.75 0.67 0.61 0.53 0.43 0.35 0.32 0.33 0.34 0.31 0.25 0.21 0.22 0.23 0.23 0.25 0.29", "r²SCAN, half a hole": "0.00 0.00 0.00 0.00 0.00 0.00 0.02 0.08 0.22 0.47 0.76 1.05 1.08 0.98 1.00 1.01 0.89 0.75 0.66 0.69 0.81 0.95 1.05 1.03 0.95 0.89 0.81 0.70 0.57 0.49 0.45 0.46 0.44 0.36 0.28 0.27 0.27 0.26 0.27 0.31 0.30", "LAK, whole hole": "0.00 0.00 0.00 0.00 0.00 0.00 0.01 0.04 0.17 0.51 0.93 1.11 1.06 0.91 0.90 0.84 0.70 0.60 0.52 0.54 0.66 0.77 0.79 0.78 0.72 0.64 0.59 0.52 0.43 0.34 0.31 0.33 0.35 0.31 0.25 0.21 0.21 0.23 0.23 0.26 0.29"}, "peaks_in_eV_(and_Mb)": {"r²SCAN, whole hole": "533.6 (1.17), 539.1 (0.86)", "r²SCAN, half a hole": "533.8 (1.11), 535.3 (1.02), 539.2 (1.06)", "LAK, whole hole": "533.6 (1.12), 539.1 (0.79), 543.9 (0.35)"}, "edge_eV": {"r²SCAN, whole hole": 532.21, "r²SCAN, half a hole": 532.08, "LAK, whole hole": 532.16}, "mean_energy_eV": {"r²SCAN, whole hole": 538.2, "r²SCAN, half a hole": 538.53, "LAK, whole hole": 538.2}}, "absorption_with_the_defect": {"cross-section_in_Mb_at_every_0.5_eV_from_528_eV": {"r²SCAN, whole hole": "0.00 0.00 0.00 0.00 0.00 0.01 0.06 0.20 0.52 0.94 1.15 0.99 0.71 0.62 0.75 0.79 0.62 0.48 0.45 0.48 0.53 0.61 0.66 0.63 0.52 0.45 0.42 0.43 0.51 0.54 0.55 0.54 0.49 0.43 0.40 0.40 0.37 0.34 0.36 0.39 0.37", "r²SCAN, half a hole": "0.00 0.00 0.00 0.00 0.01 0.04 0.11 0.28 0.51 0.85 1.15 1.11 0.88 0.72 0.79 0.91 0.78 0.64 0.59 0.59 0.65 0.72 0.77 0.72 0.63 0.56 0.48 0.49 0.57 0.64 0.70 0.68 0.60 0.53 0.50 0.45 0.41 0.41 0.43 0.41 0.40", "LAK, whole hole": "0.00 0.00 0.00 0.00 0.00 0.01 0.07 0.22 0.54 0.94 1.12 0.94 0.67 0.61 0.76 0.78 0.60 0.46 0.43 0.48 0.52 0.58 0.62 0.60 0.51 0.44 0.41 0.41 0.48 0.51 0.53 0.54 0.49 0.43 0.40 0.39 0.37 0.35 0.37 0.38 0.36"}, "peaks_in_eV_(and_Mb)": {"r²SCAN, whole hole": "533.0 (1.15), 535.3 (0.81), 539.1 (0.66), 543.1 (0.55)", "r²SCAN, half a hole": "533.2 (1.18), 535.5 (0.91), 539.0 (0.77), 543.1 (0.70)", "LAK, whole hole": "533.0 (1.12), 535.3 (0.81), 539.1 (0.62), 543.3 (0.54)"}, "edge_eV": {"r²SCAN, whole hole": 531.6, "r²SCAN, half a hole": 531.43, "LAK, whole hole": 531.56}, "mean_energy_eV": {"r²SCAN, whole hole": 538.6, "r²SCAN, half a hole": 538.72, "LAK, whole hole": 538.6}}, "change_from_the_perfect_film_eV": {"edge": {"r²SCAN, whole hole": -0.61, "r²SCAN, half a hole": -0.64, "LAK, whole hole": -0.6}, "mean energy": {"r²SCAN, whole hole": 0.39, "r²SCAN, half a hole": 0.19, "LAK, whole hole": 0.39}}, "run_times": ["r²SCAN ground state, with core levels and field gradients, in VASP, 2 runs (179 to 180 atoms): 622 to 826 s each on 16 vCPUs (AMD EPYC, Intel Xeon).", "r²SCAN single point with a core hole, and its absorption at that density, in VASP, 2 runs (179 to 180 atoms): 2,156 to 2,288 s each on 16 vCPUs (AMD EPYC, Intel Xeon).", "r²SCAN single point with half a core hole, and its absorption at that density, in VASP, 2 runs (179 to 180 atoms): 2,379 to 3,141 s each on 16 vCPUs (AMD EPYC).", "LAK single point with a core hole, and its absorption at that density, in VASP, 2 runs (179 to 180 atoms): 2,507 to 2,511 s each on 16 vCPUs (AMD EPYC).", "LAK ground state, with core levels and field gradients, in VASP, 2 runs (179 to 180 atoms): 851 to 1,062 s each on 16 vCPUs (AMD EPYC)."]}